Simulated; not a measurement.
{"film": "amorphous AlN", "guest": "Ti", "charge": "0", "method": "Plane-wave PAW DFT in our DFT code, at Γ, in fixed periodic cells with one added atom of the guest. Many starts were proposed by a learned potential, and r²SCAN found every structure here, with a cutoff of 330 eV, coarse grids and a held total spin. Energies are single points at those structures, with a free spin and the program's search for lower electronic states, in r²SCAN, r²SCAN+rVV10 and PBEsol at 570 eV, and in HSE06 and DD-PBE0 at 510 eV. (The cutoffs are smooth, and the program's warnings quote their upper ends, 10% higher.) Another method may prefer another site, spin or path than r²SCAN's. DD-PBE0 is PBE0 with 1/ε∞ of exact exchange, here 0.23. A full shell with a wide gap was tested for a magnetic state only in r²SCAN. There is no spin–orbit coupling, and no thermal or zero-point term. A cell's highest filled and lowest empty Kohn–Sham levels are given where they lie at the guest, shifted for its images, which can put them outside the gap.", "cells": "The film is modelled by 6 periodic cells, with no surface, which were chosen from 12 for a low energy and a wide gap. First the learned potential PET-MAD-S 1.6 quenched them from the melt at a median rate of about 100 K/ps, with springs to keep hot anions from pairing. r²SCAN, in an earlier build of our DFT code, then aged each by keeping whichever of over 100 local disturbances lowered it, and r²SCAN+rVV10 relaxed it to zero stress. This record uses 3 of them.", "check_against_measurements": "This film and charge haven't been checked. In the method's main check, which it missed, singly charged ions' barriers in SiO₂ and As₂Se₃ were about a quarter too low. Six looser comparisons were from 56% too low to 31% too high, and four disputed or doubtful measurements were missed by factors of 2 to 9.", "known_errors": "Cells' barriers scatter by a median 21% of their mean. A missed chain leaves a barrier too high, and a missed site too low. Searched twice as hard from another seed, 11 barriers under 2.8 eV moved by a mean of 7% (37% at worst). Higher ones are usually too high: 11 moved by a mean of 12% (39% at worst), mostly downwards. The RPA, at r²SCAN's structures, differed from 113 full shells' barriers by a mean of 4%, and VASP's r²SCAN from 14 barriers by 1%. In cells four times as large, 9 barriers at charge +1 moved by a mean of 1.4%, and 3 other saddles weren't found again. Real films have rarer and deeper traps, and other defects, than a few small cells do.", "film_alone": {"atoms_in_a_cell": {"Al": 54, "N": 54}, "density_g_per_cm3": 3.11, "r²SCAN_permittivity_at_Γ_as_a_median_of_three_cells": {"static": 9.71, "optical": 4.26}, "gap_at_Γ_eV": {"r²SCAN": 2.81, "r²SCAN+rVV10": 2.77, "PBEsol": 2.27, "HSE06": 3.54, "DD-PBE0": 4.12}}, "definitions": "A cell's barrier is the highest top on the lowest chain of hops found that takes the guest from its lowest site to a site at least 10 Å away, and counts from the lowest site. The search, in r²SCAN, pulled the guest from the low sites in many directions, ran elastic bands between some of them, converged the saddles that mattered, and relaxed to both sides of each. The other methods were run only at the first site and r²SCAN's one or two highest tops, so they can miss their own highest. It's that atom's own barrier, with no field and no other defect. The charge is the whole cell's, and the barrier has no correction for its images. The film's strain energy is that of its atoms as they stand, with the guest taken away, over the untouched film. Its lasting change compares the last site with the first, each emptied and relaxed. Two of the film's atoms count as bonded up to 0.33 Å over their covalent radii's sum, unless both are Si, Ge, B or P and they share two or more N, O or C neighbours. A bond is listed as broken or made only if their distance also changes by over 0.5 Å, and a metal's contacts with metals, Si or Ge aren't listed.", "this_charge's_mean_energy_over_the_stablest_at_mid-gap_eV": {"r²SCAN": 0.67, "HSE06": 0.97}, "methods_spread_percent_of_r²SCAN's": 6, "methods_agree_on_the_cells'_order": true, "rates": {"about": "log₁₀ of the rate a second of such a move, from each method's mean barrier, with an assumed prefactor of 10¹³ a second, no field, and the film and the charge unchanged. An error of 0.2 eV is 1.5 powers of ten at 400 °C.", "100 °C": {"r²SCAN": -35.1, "r²SCAN+rVV10": -34.9, "PBEsol": -32.4, "HSE06": -34.1, "DD-PBE0": -34.0, "r²SCAN's_slowest_and_fastest_cells": [-41.5, -24.9]}, "400 °C": {"r²SCAN": -13.7, "r²SCAN+rVV10": -13.6, "PBEsol": -12.2, "HSE06": -13.1, "DD-PBE0": -13.1, "r²SCAN's_slowest_and_fastest_cells": [-17.2, -8.0]}}, "by_cell": {"cell 1": {"search": "17 paths that a learned potential proposed, 803 pulls and 27 bands met 273 sites and 91 converged saddles, in 26,769 force calls, of which the last 2,589 gained little or nothing. It had gone on from a lower site that was found after it first ended.", "r²SCAN": {"lowest_site": {"film's_bonds_changed": {"broken": {"Al–N": 5}, "made": {"Al–N": 5}}, "neighbours_Å": "N 1.89, N 2.05, N 2.27, Al 2.48, N 2.61", "guest's_Bader_charge_e": 1.26, "cell's_moment_μB": 2.0, "guest's_Hirshfeld_moment_μB": 1.23, "highest_filled_level": {"over_the_film's_valence_edge_eV": 1.92, "share_on_the_guest": 0.64}, "film's_strain_energy_eV": 4.62, "atoms_within_3.6_Å_of_the_guest_xyz": "N 0.15 1.02 -1.59; N -1.83 0.31 0.88; N 0.37 -1.10 1.94; Al 1.74 0.37 1.72; N -1.32 -2.20 -0.50; Al 0.13 -2.61 0.77; Al -2.61 -0.82 -0.35; Al -1.26 -0.35 2.54; Al 0.69 -0.04 -3.05; Al -1.59 1.26 -2.41; Al 0.10 2.90 -1.47; Al 3.31 0.37 -0.33; N 1.09 -1.87 -2.72; N -2.83 0.01 -2.02; Al -2.45 1.78 1.80; Al -0.55 -2.70 -2.25; N 1.72 -3.16 0.09"}, "highest_top": {"distance_from_the_lowest_site_Å": 6.1, "film's_bonds_changed_since_then": {"broken": {"Al–N": 6}, "made": {"Al–N": 4}}, "neighbours_Å": "N 1.80, N 2.15, N 2.24, Al 2.52, N 2.76", "guest's_Bader_charge_e": 1.31, "cell's_moment_μB": 2.0, "guest's_Hirshfeld_moment_μB": 1.31, "highest_filled_level": {"over_the_film's_valence_edge_eV": 2.36, "share_on_the_guest": 0.71}, "film's_strain_energy_eV": 5.87, "atoms_within_3.6_Å_of_the_guest_xyz": "N -0.04 1.39 -1.15; N 2.11 -0.20 -0.31; N -1.02 -0.54 1.92; Al 0.67 -1.56 1.86; Al 1.71 -1.78 -1.10; N 0.81 -2.62 0.30; Al 0.43 0.55 -2.67; Al -0.64 1.61 2.31; Al -1.06 2.67 -0.51; N 0.64 -1.39 -2.62; N -2.25 -2.07 -0.44; Al -2.70 -1.10 1.10; N 2.06 -0.57 2.55; Al -0.81 -3.23 -0.35; N -1.82 2.65 1.24; Al 3.24 -0.68 1.05; Al 3.07 0.95 -1.42; N 1.32 2.43 2.30"}, "hops": [{"top_eV": 2.67, "neighbours_at_the_top_Å": "N 2.20, N 2.28, N 2.31, N 2.40, Al 2.42, N 2.85, Al 3.40", "next_site_eV": 0.44, "neighbours_there_Å": "N 1.92, N 2.13, N 2.18, Al 2.45, N 2.65, Al 2.93", "guest_moves_Å": 2.7, "film's_largest_move_Å": 2.3, "lesser_sites_passed": 3}, {"top_eV": 2.45, "neighbours_at_the_top_Å": "N 2.13, N 2.22, N 2.43, Al 2.48, Al 2.54, Al 2.56, Al 2.62, N 2.71, N 2.76", "next_site_eV": 1.51, "neighbours_there_Å": "N 2.13, N 2.14, N 2.45, N 2.58, Al 2.85, Al 2.89", "guest_moves_Å": 3.6, "film's_largest_move_Å": 1.5, "lesser_sites_passed": 6}, {"top_eV": 2.07, "neighbours_at_the_top_Å": "N 2.02, N 2.14, N 2.21, N 2.30, Al 2.43, N 2.57, Al 2.61", "next_site_eV": 0.59, "neighbours_there_Å": "N 1.86, N 2.02, N 2.22, N 2.49, Al 2.49, Al 2.53, N 2.72, N 2.77, Al 3.01", "guest_moves_Å": 3.2, "film's_largest_move_Å": 1.4, "lesser_sites_passed": 1}, {"top_eV": 2.81, "neighbours_at_the_top_Å": "N 1.80, N 2.15, N 2.24, Al 2.52, N 2.76", "next_site_eV": 1.03, "neighbours_there_Å": "N 2.07, N 2.19, N 2.21, N 2.22, N 2.35, N 2.37, Al 2.40, Al 2.41, Al 2.69", "guest_moves_Å": 3.9, "film's_largest_move_Å": 0.7, "lesser_sites_passed": 4}, {"top_eV": 1.97, "neighbours_at_the_top_Å": "N 2.01, N 2.04, N 2.18, N 2.56, Al 2.57, N 2.89", "next_site_eV": 0.9, "neighbours_there_Å": "N 2.02, N 2.08, N 2.19, N 2.24, N 2.39, Al 2.45", "guest_moves_Å": 3.2, "film's_largest_move_Å": 2.2, "lesser_sites_passed": 1}, {"top_eV": 2.64, "top_is": "the highest point of a pull or a band, as no saddle converged", "neighbours_at_the_top_Å": "N 2.02, N 2.07, N 2.22, N 2.28, Al 2.61, N 2.65", "next_site_eV": 2.37, "neighbours_there_Å": "N 1.95, N 2.27, N 2.34, N 2.38, N 2.51, Al 2.52, Al 2.59, Al 2.60", "guest_moves_Å": 3.1, "film's_largest_move_Å": 1.7, "lesser_sites_passed": 3}], "film's_bonds_changed_at_the_end": {"broken": {"Al–N": 7}, "made": {"Al–N": 7}}, "lasting_change_in_the_film_eV": -3.23}}, "cell 2": {"search": "9 paths that a learned potential proposed, 275 pulls and 16 bands met 163 sites and 37 converged saddles, in 13,311 force calls, of which the last 5,345 gained little or nothing.", "r²SCAN": {"lowest_site": {"film's_bonds_changed": {"broken": {"Al–N": 8}, "made": {"Al–N": 5}}, "neighbours_Å": "N 1.87, N 2.12, N 2.12, N 2.17, N 2.34, Al 2.61", "guest's_Bader_charge_e": 1.6, "cell's_moment_μB": 0, "highest_filled_level": {"over_the_film's_valence_edge_eV": 1.26, "share_on_the_guest": 0.26}, "lowest_empty_level": {"over_the_film's_valence_edge_eV": 2.53, "share_on_the_guest": 0.68}, "film's_strain_energy_eV": 6.53, "atoms_within_3.6_Å_of_the_guest_xyz": "N 1.10 -0.35 1.47; N -0.31 1.70 -1.23; N -1.94 0.17 0.85; N -0.79 -1.24 -1.60; N 1.90 -0.20 -1.34; Al -0.59 -0.83 2.40; Al -0.62 -2.53 -0.13; Al -2.44 -0.41 -1.08; Al 1.62 1.50 1.59; Al 0.85 0.92 -2.42; Al 1.03 -1.71 -1.92; N -0.10 2.34 1.79; Al 1.97 -1.98 1.05; Al -1.93 2.02 1.45; N 1.16 -2.90 -0.46; Al 1.08 2.95 -0.96; N 2.48 2.41 0.26; Al -2.01 2.53 -1.43"}, "highest_top": {"distance_from_the_lowest_site_Å": 8.1, "film's_bonds_changed_since_then": {"broken": {"Al–N": 7}, "made": {"Al–N": 7}}, "neighbours_Å": "N 1.86, N 2.11, N 2.27, N 2.33, Al 2.37, Al 2.37, Al 2.48, N 2.60", "guest's_Bader_charge_e": 1.17, "cell's_moment_μB": 0.0, "guest's_Hirshfeld_moment_μB": 0.04, "highest_filled_level": {"over_the_film's_valence_edge_eV": 2.07, "share_on_the_guest": 0.55}, "film's_strain_energy_eV": 6.26, "atoms_within_3.6_Å_of_the_guest_xyz": "N 1.36 -0.07 -1.27; N -1.67 -1.24 -0.35; N 0.71 2.05 0.68; N 1.34 -1.33 1.37; Al 0.66 1.88 -1.26; Al 0.08 -2.35 0.31; Al 0.75 0.92 2.17; N -0.89 -0.07 2.44; Al -1.81 -0.30 -2.13; N -0.97 1.46 -2.22; Al -2.28 -0.91 1.47; Al 1.09 -0.78 -2.93; Al 0.18 -1.68 2.81; Al 3.05 0.71 -1.23; Al -0.72 3.13 1.24; N -0.64 -1.30 -3.16"}, "hops": [{"top_eV": 2.61, "neighbours_at_the_top_Å": "N 1.78, N 2.03, N 2.07, N 2.10, Al 2.81", "next_site_eV": 2.03, "neighbours_there_Å": "N 1.78, N 2.04, N 2.14, N 2.60, Al 2.63", "guest_moves_Å": 1.9, "film's_largest_move_Å": 2.1, "lesser_sites_passed": 1}, {"top_eV": 2.77, "neighbours_at_the_top_Å": "N 1.78, N 2.15, N 2.19, N 2.54, Al 2.59, Al 2.91", "next_site_eV": 1.05, "neighbours_there_Å": "N 1.99, N 2.02, N 2.22, N 2.50, Al 2.53, Al 2.79", "guest_moves_Å": 2.0, "film's_largest_move_Å": 2.1, "lesser_sites_passed": 1}, {"top_eV": 3.21, "neighbours_at_the_top_Å": "Al 2.51, N 2.52, N 2.55, Al 2.55, N 2.56, Al 2.57, Al 2.59, N 2.64, Al 2.79, N 2.87", "next_site_eV": 2.71, "neighbours_there_Å": "N 2.17, N 2.27, N 2.35, Al 2.35, Al 2.40, N 2.46, Al 2.84, Al 3.04", "guest_moves_Å": 2.4, "film's_largest_move_Å": 2.0, "lesser_sites_passed": 3}, {"top_eV": 3.31, "neighbours_at_the_top_Å": "N 2.12, N 2.30, Al 2.39, N 2.39, N 2.39, Al 2.50, Al 2.54, N 2.68, N 2.76", "next_site_eV": 2.49, "neighbours_there_Å": "N 2.04, N 2.23, N 2.27, N 2.40, N 2.41, Al 2.47, Al 2.47, N 2.76", "guest_moves_Å": 1.9, "film's_largest_move_Å": 1.3, "lesser_sites_passed": 2}, {"top_eV": 3.69, "top_is": "the highest point of a pull or a band, as no saddle converged", "neighbours_at_the_top_Å": "N 2.12, N 2.14, N 2.19, N 2.23, Al 2.37, N 2.43, N 2.62, Al 2.64", "next_site_eV": 3.18, "neighbours_there_Å": "N 1.91, N 2.02, N 2.21, Al 2.38, N 2.43, N 2.57, Al 2.83", "guest_moves_Å": 1.5, "film's_largest_move_Å": 1.5}, {"top_eV": 4.04, "neighbours_at_the_top_Å": "N 1.86, N 2.11, N 2.27, N 2.33, Al 2.37, Al 2.37, Al 2.48, N 2.60", "next_site_eV": 1.36, "neighbours_there_Å": "N 1.85, N 1.88, N 1.98, N 2.04, N 2.73", "guest_moves_Å": 3.4, "film's_largest_move_Å": 1.5, "lesser_sites_passed": 6}], "film's_bonds_changed_at_the_end": {"broken": {"Al–N": 7}, "made": {"Al–N": 7}}, "lasting_change_in_the_film_eV": -0.18}}, "cell 3": {"search": "9 paths that a learned potential proposed, 444 pulls and 17 bands met 207 sites and 49 converged saddles, in 17,797 force calls, of which the last 4,225 gained little or nothing.", "r²SCAN": {"lowest_site": {"film's_bonds_changed": {"broken": {"Al–N": 4}, "made": {"Al–N": 2}}, "neighbours_Å": "N 2.00, N 2.04, N 2.09, Al 2.42, N 2.48", "cell's_moment_μB": 2.0, "guest's_Hirshfeld_moment_μB": 1.1, "highest_filled_level": {"over_the_film's_valence_edge_eV": 1.95, "share_on_the_guest": 0.55}, "film's_strain_energy_eV": 5.92, "atoms_within_3.6_Å_of_the_guest_xyz": "N -0.75 -0.07 1.85; N 1.15 1.64 -0.39; N 0.94 -1.81 -0.46; Al -1.89 0.92 -1.21; N -1.71 -0.93 -1.53; Al -0.40 2.67 -0.19; Al -0.35 -2.25 -1.74; Al -2.29 1.05 1.56; Al 2.60 -1.24 -0.99; Al 2.68 1.39 0.63; Al 0.54 0.48 3.06; Al 1.00 2.23 -2.19; Al -1.88 -1.41 2.50; N -3.37 0.78 0.04; Al -3.29 -1.00 -0.40; Al 1.34 -3.17 0.77; N -2.69 -2.11 0.94; N 2.23 1.36 2.47"}, "highest_top": {"distance_from_the_lowest_site_Å": 7.5, "film's_bonds_changed_since_then": {"broken": {"Al–N": 4}, "made": {"Al–N": 3}}, "neighbours_Å": "N 2.01, N 2.02, N 2.02, N 2.26, Al 2.47, Al 2.49, Al 2.51, Al 3.40", "cell's_moment_μB": 2.0, "guest's_Hirshfeld_moment_μB": 1.27, "highest_filled_level": {"over_the_film's_valence_edge_eV": 1.71, "share_on_the_guest": 0.6}, "lowest_empty_level": {"over_the_film's_valence_edge_eV": 2.69, "share_on_the_guest": 0.41}, "film's_strain_energy_eV": 7.1, "atoms_within_3.6_Å_of_the_guest_xyz": "N 1.47 1.26 0.55; N -1.74 -1.02 -0.04; N 1.02 -1.15 -1.32; N -1.23 1.82 -0.54; Al 2.40 -0.53 -0.16; Al -1.09 0.69 -2.13; Al -0.32 -2.39 -0.69; Al 0.04 2.51 0.65; Al -2.62 0.89 0.30; Al -1.86 -1.24 1.83; N 2.34 -1.67 1.20; N -0.38 -1.15 2.92; N -2.47 0.53 2.15; Al -0.94 0.71 3.19; Al 1.85 1.77 2.35; N -0.03 2.34 2.58; Al 1.59 -1.30 2.84"}, "hops": [{"top_eV": 3.4, "neighbours_at_the_top_Å": "N 2.11, N 2.16, N 2.39, N 2.40, N 2.48, Al 2.53, Al 2.63, N 2.65", "next_site_eV": 1.16, "neighbours_there_Å": "N 2.10, N 2.15, N 2.18, N 2.32, N 2.37, Al 2.51, Al 2.64", "guest_moves_Å": 2.9, "film's_largest_move_Å": 2.4, "lesser_sites_passed": 2}, {"top_eV": 2.9, "top_is": "the highest point of a pull or a band, as no saddle converged", "neighbours_at_the_top_Å": "N 1.99, N 2.07, N 2.21, Al 2.26, N 2.63, Al 2.86", "next_site_eV": 1.95, "neighbours_there_Å": "N 1.97, N 2.04, N 2.07, N 2.48, Al 2.66, N 2.68", "guest_moves_Å": 1.0, "film's_largest_move_Å": 1.8, "lesser_sites_passed": 2}, {"top_eV": 3.36, "neighbours_at_the_top_Å": "N 2.03, N 2.04, Al 2.41, N 2.48, N 2.73, Al 2.78", "next_site_eV": 2.59, "neighbours_there_Å": "N 2.04, N 2.07, N 2.11, Al 2.47, N 2.71, Al 2.88", "guest_moves_Å": 2.3, "film's_largest_move_Å": 1.3, "lesser_sites_passed": 1}, {"top_eV": 3.29, "neighbours_at_the_top_Å": "N 1.98, N 2.28, N 2.29, Al 2.29, N 2.34, Al 2.96, Al 3.24", "next_site_eV": 2.17, "neighbours_there_Å": "N 2.22, N 2.30, N 2.38, N 2.40, Al 2.48, N 2.48, Al 2.57, Al 2.59, Al 2.60, Al 2.63, N 2.81", "guest_moves_Å": 1.7, "film's_largest_move_Å": 1.7, "lesser_sites_passed": 2}, {"top_eV": 3.83, "neighbours_at_the_top_Å": "N 2.01, N 2.02, N 2.02, N 2.26, Al 2.47, Al 2.49, Al 2.51, Al 3.40", "next_site_eV": 1.67, "neighbours_there_Å": "N 2.19, N 2.25, N 2.26, N 2.33, Al 2.40, Al 2.51, Al 2.60, N 2.69, N 2.87", "guest_moves_Å": 3.9, "film's_largest_move_Å": 1.0, "lesser_sites_passed": 3}, {"top_eV": 3.43, "neighbours_at_the_top_Å": "N 2.06, N 2.23, N 2.36, Al 2.47, N 2.47, N 2.56, Al 2.64", "next_site_eV": 3.28, "neighbours_there_Å": "N 2.08, N 2.23, N 2.34, N 2.35, N 2.42, Al 2.45, Al 2.55, Al 2.56, N 2.62", "guest_moves_Å": 2.3, "film's_largest_move_Å": 0.3}], "film's_bonds_changed_at_the_end": {"broken": {"Al–N": 4}, "made": {"Al–N": 5}}, "lasting_change_in_the_film_eV": 0.56}}}, "doubts": ["Some of these results are doubtful; see the notes after them."], "notes_on_the_results": {"doubts": ["At the highest top in cell 1, in r²SCAN, r²SCAN+rVV10 and PBEsol, an electron lies in the film, away from the guest.", "At the highest top in cell 1, the state in PBEsol has a moment of about 0 μB, but the structure was found with 2.", "In the single step over the highest top in cell 2, one of the film's atoms moves 0.8 Å, and the guest only 0.3 Å. That may be what frees the guest, or a lower chain may avoid it."]}, "run_times": ["further relaxations at one charge, in r²SCAN at the searches' cutoff, in our DFT code, 3 runs (109 atoms): 83 to 117 s each on one H100.", "a stretch of the search for hops, in r²SCAN at the searches' cutoff, in our DFT code, 9 runs (109 atoms): 381 to 2,494 s each on one H100.", "searches for saddles and their ends with a learned potential, and not DFT, 8 runs (109 atoms): 448 to 701 s each on one shared H100.", "saddles from proposed paths, in r²SCAN at the searches' cutoff, in our DFT code, 4 runs (109 atoms): 221 to 414 s each on one H100.", "bands that could complete a lower chain, in r²SCAN at the searches' cutoff, in our DFT code, 4 runs (109 atoms): 22 to 57 s each on one H100.", "relaxations of the film with the guest taken out, in r²SCAN at the searches' cutoff, in our DFT code, 4 runs (108 atoms): 111 to 286 s each on 4 vCPUs (AMD EPYC 9755).", "single points in r²SCAN, with the search for lower states, in our DFT code, 13 runs (108 to 109 atoms): 32 to 1,318 s each on 8 vCPUs (AMD EPYC 9755).", "single points in r²SCAN, then r²SCAN+rVV10, then PBEsol, with the search for lower states, in our DFT code, 7 runs (109 atoms): 216 to 441 s each on 8 vCPUs (AMD EPYC 9755).", "single points in HSE06, then DD-PBE0, with the search for lower states, in our DFT code, 7 runs (109 atoms): 32 to 50 s each on one H100."]}